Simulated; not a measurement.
{"formula": "Mg2ZnGa", "space_group": "P4/mmm", "property": "orbital make-up of the electronic states", "method": {"name": "r²SCAN, with Löwdin's projections of the states", "program": "our DFT code", "known_error": "In our tests on 61 crystals, our DFT code and VASP agreed within 0.05 eV on a centre and 1 point on a share nine times in ten, but another choice of orbitals often changes a share by 10 to 60% of itself, and typically moves a centre by 0.1 eV, or by 0.3 for an early metal's d and 0.7 for a metal's p."}, "notes": ["Our DFT code projects the states on free atoms' orbitals, made orthogonal by Löwdin's method, and our own script averages over energy, so counts and shares are approximate.", "A shell's centre is the mean energy of the middle 80% of its filled states, over all its element's atoms, and its marks are the means around their 10% and 90% points. Its count includes its share of the bonds, so a formally empty shell has one too.", "In our tests against measurement (in arXiv:1505.05245 and arXiv:2007.11150), r²SCAN put the d states of Zn and Cd 1.6 to 3.2 eV too high.", "Energies are from the Fermi level, and states are counted down to −17 eV. A shell may have gaps between its marks, so its centre is a mean and needn't be a level. Weight in a distant band can pull a mark far out, and the centre too.", "Densities of states are of both spins, and are converged to about 5%, except beside narrow peaks and in dips. Those at the Fermi level are averaged over about 0.1 eV, so beside a steep edge they take in its tail."], "caution": "Some of these results are doubtful; see the notes after them.", "structure": {"cell": {"a": 3.348, "c": 6.418}, "sites": [["Mg", "2g", 0, 0, 0.2449], ["Zn", "1c", 0.5, 0.5, 0], ["Ga", "1d", 0.5, 0.5, 0.5]], "relaxed_in": "r²SCAN", "starting_structure": "a calculated one from the Alexandria database"}, "values": {"filled_shells": {"Zn 3d": {"electrons_per_atom": 10.0, "centre_eV": -7.69, "lower_mark_eV": -7.8, "upper_mark_eV": -7.5}, "Ga 4s": {"electrons_per_atom": 1.7, "centre_eV": -6.12, "lower_mark_eV": -9.0, "upper_mark_eV": -1.7}, "Ga 4p": {"electrons_per_atom": 3.1, "centre_eV": -3.05, "lower_mark_eV": -6.9, "upper_mark_eV": -0.7}}, "states_at_the_fermi_level_per_eV_per_atom": 0.33, "mean_states_per_eV_per_atom_in_ranges_from_the_fermi_level": {"−1.5 to 0 eV": 0.31, "−0.3 to 0 eV": 0.32, "0 to 0.3 eV": 0.33, "0 to 1.5 eV": 0.32}, "shares_at_the_fermi_level_percent": {"Ga 4p": 35, "Ga 4s": 7, "the rest": 58}, "states_at_the_fermi_level_per_eV_per_atom_of_its_element": {"Zn 3d": 0.005, "Ga 4s": 0.089, "Ga 4p": 0.46}}, "ground_state": {"method": "r²SCAN", "program": "our DFT code", "energy_above_hull_meV_per_atom": 73, "magnetic_order": "none"}, "notes_on_the_results": {"notes": ["Within 1.5 eV of the Fermi level the density of states, per eV and atom and averaged over about 0.1 eV, is highest (0.36) at the upper end of that range. Within 1.5 eV of the Fermi level it is lowest (0.29) at −0.55 eV.", "The rest of the states lies in shells that aren't named, such as most elements' outer s, or in no orbital, as between the atoms. At the Fermi level it is so large that the named shells are a poor description. Most metals' empty p shells aren't projected on, so their neighbours' counts and shares take in part of that weight.", "The remaining notes are on the crystal's structure and ground state.", "Another structure of this formula, one from Alexandria in space group P2_1/m, lies 44 meV per atom below the crystal."]}, "run_times": {"this_property": ["Our DFT code, r²SCAN single point with density of states (4 atoms, 726 k-points, 4,000-point k-mesh for the density of states): 26 s on 4 vCPUs (Intel Xeon)."]}}